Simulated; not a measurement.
{"series": "Core levels of the products of the adsorption of Hhfac on wurtzite ZnO(10-10)", "what_changes": "how the surface is ended", "about": "These values are gathered from the members' own records, and the series may have further members that aren't given here. A pair of members is compared in the methods that have both. The methods disagree on it if two put it in opposite orders, each by more than any stated margin, and it's otherwise too close to tell if one is within that margin. Signs are counted likewise. A percentage is null where the mean size is within the margin. Agreement between methods doesn't show that they're right.", "quantities": [{"quantity": "O 1s binding energy from the clean face's vacuum level, in eV", "methods_and_checks": ["Plane-wave PAW DFT in VASP 6.6.1, as the difference of total energies with and without a core hole, corrected on a surface for the hole's periodic images. Each functional takes the same structure, which r²SCAN+rVV10 in our DFT code relaxed, mostly from a learned potential's proposal. Each element's binding energies are tied to one measured line, so the functionals' agreement on their size shows little, and it's their changes between members that test them. The runs have a frozen core, and on our test molecules r²SCAN's 2p shifts of Al, Si, P and S were on average 6 to 7% larger than all-electron PySCF's, by up to 0.6 eV, and some metals' were off by as large a share or more. A small shift whose initial- and final-state parts nearly cancel can be off by a larger one. A member with unlike atoms of an element gives the sort that its note names. Unless the quantity names an element, that atom can be of another element from one member to the next, as the one that binds comes first. Outside metals each face has its own zero, its vacuum level, so a change of binding energy between faces includes that of their potentials, and spectra wouldn't show it as it stands. Members can differ in their site and coverage, and their own records have the known errors."], "members": [{"member": "bare wurtzite ZnO(10-10)", "note": "1s of O in C5HF6O2, bonded to C, and to Zn of the surface; its sort is unchecked against measurements", "r²SCAN": 537.3, "HSE06": 537.29, "PBEsol": 537.26}, {"member": "fluorinated wurtzite ZnO(10-10), with 11.9 F per nm²", "note": "1s of O in C5HF6O2, bonded to C, and to 2 Zn of the surface; its sort is unchecked against measurements", "r²SCAN": 538.62, "HSE06": 538.69, "PBEsol": 538.49}, {"member": "hydroxylated wurtzite ZnO(10-10), with 3.0 terminal OH, 3.0 bridging OH and 3.0 H₂O per nm²", "note": "1s of O in C5HF6O2, bonded to C, and to Zn of the surface; its sort is unchecked against measurements", "r²SCAN": 536.63, "HSE06": 536.62, "PBEsol": 536.56}], "agreement": {"margin": 0.1, "all methods": {"on_each_member's_sign": {"agree": 3, "disagree": 0}, "on_each_pair's_order": {"agree": 3, "disagree": 0}}, "HSE06 against r²SCAN": {"on_each_member's_sign": {"agree": 3, "disagree": 0}, "on_each_pair's_order": {"agree": 3, "disagree": 0}, "mean_difference": 0.0167, "mean_absolute_difference_as_percent_of_the_mean_size": 0.0, "mean_absolute_difference_in_changes_between_members_as_percent_of_their_mean_size": 4.0}, "PBEsol against r²SCAN": {"on_each_member's_sign": {"agree": 3, "disagree": 0}, "on_each_pair's_order": {"agree": 3, "disagree": 0}, "mean_difference": -0.08, "mean_absolute_difference_as_percent_of_the_mean_size": 0.0, "mean_absolute_difference_in_changes_between_members_as_percent_of_their_mean_size": 4.5}}}, {"quantity": "shift from free Hhfac's O bonded to C, in eV", "methods_and_checks": ["Plane-wave PAW DFT in VASP 6.6.1, as the difference of total energies with and without a core hole, corrected on a surface for the hole's periodic images. Each functional takes the same structure, which r²SCAN+rVV10 in our DFT code relaxed, mostly from a learned potential's proposal. Each element's binding energies are tied to one measured line, so the functionals' agreement on their size shows little, and it's their changes between members that test them. The runs have a frozen core, and on our test molecules r²SCAN's 2p shifts of Al, Si, P and S were on average 6 to 7% larger than all-electron PySCF's, by up to 0.6 eV, and some metals' were off by as large a share or more. A small shift whose initial- and final-state parts nearly cancel can be off by a larger one. A member with unlike atoms of an element gives the sort that its note names. Unless the quantity names an element, that atom can be of another element from one member to the next, as the one that binds comes first. Outside metals each face has its own zero, its vacuum level, so a change of binding energy between faces includes that of their potentials, and spectra wouldn't show it as it stands. Members can differ in their site and coverage, and their own records have the known errors."], "members": [{"member": "bare wurtzite ZnO(10-10)", "note": "1s of O in C5HF6O2, bonded to C, and to Zn of the surface; counted from free Hhfac's O bonded to C; its sort is unchecked against measurements", "r²SCAN": -1.6, "HSE06": -1.62, "PBEsol": -1.68}, {"member": "fluorinated wurtzite ZnO(10-10), with 11.9 F per nm²", "note": "1s of O in C5HF6O2, bonded to C, and to 2 Zn of the surface; counted from free Hhfac's O bonded to C; its sort is unchecked against measurements", "r²SCAN": -0.28, "HSE06": -0.23, "PBEsol": -0.45}, {"member": "hydroxylated wurtzite ZnO(10-10), with 3.0 terminal OH, 3.0 bridging OH and 3.0 H₂O per nm²", "note": "1s of O in C5HF6O2, bonded to C, and to Zn of the surface; counted from free Hhfac's O bonded to C; its sort is unchecked against measurements", "r²SCAN": -2.27, "HSE06": -2.29, "PBEsol": -2.38}], "agreement": {"margin": 0.1, "all methods": {"on_each_member's_sign": {"agree": 3, "disagree": 0}, "on_each_pair's_order": {"agree": 3, "disagree": 0}}, "HSE06 against r²SCAN": {"on_each_member's_sign": {"agree": 3, "disagree": 0}, "on_each_pair's_order": {"agree": 3, "disagree": 0}, "mean_difference": 0.00333, "mean_absolute_difference_as_percent_of_the_mean_size": 2.2, "mean_absolute_difference_in_changes_between_members_as_percent_of_their_mean_size": 3.5}, "PBEsol against r²SCAN": {"on_each_member's_sign": {"agree": 3, "disagree": 0}, "on_each_pair's_order": {"agree": 3, "disagree": 0}, "mean_difference": -0.12, "mean_absolute_difference_as_percent_of_the_mean_size": 8.7, "mean_absolute_difference_in_changes_between_members_as_percent_of_their_mean_size": 4.5}}}, {"quantity": "F 1s binding energy from the clean face's vacuum level, in eV", "methods_and_checks": ["Plane-wave PAW DFT in VASP 6.6.1, as the difference of total energies with and without a core hole, corrected on a surface for the hole's periodic images. Each functional takes the same structure, which r²SCAN+rVV10 in our DFT code relaxed, mostly from a learned potential's proposal. Each element's binding energies are tied to one measured line, so the functionals' agreement on their size shows little, and it's their changes between members that test them. The runs have a frozen core, and on our test molecules r²SCAN's 2p shifts of Al, Si, P and S were on average 6 to 7% larger than all-electron PySCF's, by up to 0.6 eV, and some metals' were off by as large a share or more. A small shift whose initial- and final-state parts nearly cancel can be off by a larger one. A member with unlike atoms of an element gives the sort that its note names. Unless the quantity names an element, that atom can be of another element from one member to the next, as the one that binds comes first. Outside metals each face has its own zero, its vacuum level, so a change of binding energy between faces includes that of their potentials, and spectra wouldn't show it as it stands. Members can differ in their site and coverage, and their own records have the known errors."], "members": [{"member": "bare wurtzite ZnO(10-10)", "note": "1s of F in C5HF6O2, bonded to C; its sort is unchecked against measurements", "r²SCAN": 693.03, "HSE06": 693.13, "PBEsol": 692.91}, {"member": "fluorinated wurtzite ZnO(10-10), with 11.9 F per nm²", "note": "1s of F in C5HF6O2, bonded to C; its sort is unchecked against measurements", "r²SCAN": 693.97, "HSE06": 694.13, "PBEsol": 693.8}, {"member": "hydroxylated wurtzite ZnO(10-10), with 3.0 terminal OH, 3.0 bridging OH and 3.0 H₂O per nm²", "note": "1s of F in C5HF6O2, bonded to C; its sort is unchecked against measurements", "r²SCAN": 693.12, "HSE06": 693.24, "PBEsol": 692.98}], "agreement": {"margin": 0.1, "all methods": {"on_each_member's_sign": {"agree": 3, "disagree": 0}, "on_each_pair's_order": {"agree": 2, "disagree": 0, "too_close_to_tell": 1}}, "HSE06 against r²SCAN": {"on_each_member's_sign": {"agree": 3, "disagree": 0}, "on_each_pair's_order": {"agree": 2, "disagree": 0, "too_close_to_tell": 1}, "mean_difference": 0.127, "mean_absolute_difference_as_percent_of_the_mean_size": 0.0, "mean_absolute_difference_in_changes_between_members_as_percent_of_their_mean_size": 6.4}, "PBEsol against r²SCAN": {"on_each_member's_sign": {"agree": 3, "disagree": 0}, "on_each_pair's_order": {"agree": 2, "disagree": 0, "too_close_to_tell": 1}, "mean_difference": -0.143, "mean_absolute_difference_as_percent_of_the_mean_size": 0.0, "mean_absolute_difference_in_changes_between_members_as_percent_of_their_mean_size": 5.3}}}, {"quantity": "shift from free Hhfac's F bonded to C, in eV", "methods_and_checks": ["Plane-wave PAW DFT in VASP 6.6.1, as the difference of total energies with and without a core hole, corrected on a surface for the hole's periodic images. Each functional takes the same structure, which r²SCAN+rVV10 in our DFT code relaxed, mostly from a learned potential's proposal. Each element's binding energies are tied to one measured line, so the functionals' agreement on their size shows little, and it's their changes between members that test them. The runs have a frozen core, and on our test molecules r²SCAN's 2p shifts of Al, Si, P and S were on average 6 to 7% larger than all-electron PySCF's, by up to 0.6 eV, and some metals' were off by as large a share or more. A small shift whose initial- and final-state parts nearly cancel can be off by a larger one. A member with unlike atoms of an element gives the sort that its note names. Unless the quantity names an element, that atom can be of another element from one member to the next, as the one that binds comes first. Outside metals each face has its own zero, its vacuum level, so a change of binding energy between faces includes that of their potentials, and spectra wouldn't show it as it stands. Members can differ in their site and coverage, and their own records have the known errors."], "members": [{"member": "bare wurtzite ZnO(10-10)", "note": "1s of F in C5HF6O2, bonded to C; counted from free Hhfac's F bonded to C (the mean of 6 such atoms, at 694.49 eV in r²SCAN, which lie from 694.41 to 694.63); its sort is unchecked against measurements", "r²SCAN": -1.45, "HSE06": -1.4, "PBEsol": -1.54}, {"member": "fluorinated wurtzite ZnO(10-10), with 11.9 F per nm²", "note": "1s of F in C5HF6O2, bonded to C; counted from free Hhfac's F bonded to C (the mean of 6 such atoms, at 694.49 eV in r²SCAN, which lie from 694.41 to 694.63); its sort is unchecked against measurements", "r²SCAN": -0.51, "HSE06": -0.4, "PBEsol": -0.65}, {"member": "hydroxylated wurtzite ZnO(10-10), with 3.0 terminal OH, 3.0 bridging OH and 3.0 H₂O per nm²", "note": "1s of F in C5HF6O2, bonded to C; counted from free Hhfac's F bonded to C (the mean of 6 such atoms, at 694.49 eV in r²SCAN, which lie from 694.41 to 694.63); its sort is unchecked against measurements", "r²SCAN": -1.37, "HSE06": -1.29, "PBEsol": -1.47}], "agreement": {"margin": 0.1, "all methods": {"on_each_member's_sign": {"agree": 3, "disagree": 0}, "on_each_pair's_order": {"agree": 2, "disagree": 0, "too_close_to_tell": 1}}, "HSE06 against r²SCAN": {"on_each_member's_sign": {"agree": 3, "disagree": 0}, "on_each_pair's_order": {"agree": 2, "disagree": 0, "too_close_to_tell": 1}, "mean_difference": 0.08, "mean_absolute_difference_as_percent_of_the_mean_size": 7.2, "mean_absolute_difference_in_changes_between_members_as_percent_of_their_mean_size": 6.4}, "PBEsol against r²SCAN": {"on_each_member's_sign": {"agree": 3, "disagree": 0}, "on_each_pair's_order": {"agree": 2, "disagree": 0, "too_close_to_tell": 1}, "mean_difference": -0.11, "mean_absolute_difference_as_percent_of_the_mean_size": 9.9, "mean_absolute_difference_in_changes_between_members_as_percent_of_their_mean_size": 5.3}}}, {"quantity": "C 1s binding energy from the clean face's vacuum level, in eV", "methods_and_checks": ["Plane-wave PAW DFT in VASP 6.6.1, as the difference of total energies with and without a core hole, corrected on a surface for the hole's periodic images. Each functional takes the same structure, which r²SCAN+rVV10 in our DFT code relaxed, mostly from a learned potential's proposal. Each element's binding energies are tied to one measured line, so the functionals' agreement on their size shows little, and it's their changes between members that test them. The runs have a frozen core, and on our test molecules r²SCAN's 2p shifts of Al, Si, P and S were on average 6 to 7% larger than all-electron PySCF's, by up to 0.6 eV, and some metals' were off by as large a share or more. A small shift whose initial- and final-state parts nearly cancel can be off by a larger one. A member with unlike atoms of an element gives the sort that its note names. Unless the quantity names an element, that atom can be of another element from one member to the next, as the one that binds comes first. Outside metals each face has its own zero, its vacuum level, so a change of binding energy between faces includes that of their potentials, and spectra wouldn't show it as it stands. Members can differ in their site and coverage, and their own records have the known errors."], "members": [{"member": "bare wurtzite ZnO(10-10)", "note": "1s of C in C5HF6O2, bonded to O and 2 C; its own record has a doubt; its sort is unchecked against measurements. Its energy was slow to settle, probably as electrons drifted into a level that the hole pulls down, so every functional's value may include some or all of that transfer. Its values, but for PBEsol's, are from a second start, which stops sooner, with less transfer of electrons, and where a transfer is real the first may be the better.", "r²SCAN": 292.46, "HSE06": 292.79, "PBEsol": 292.29}, {"member": "fluorinated wurtzite ZnO(10-10), with 11.9 F per nm²", "note": "1s of C in C5HF6O2, bonded to O and 2 C; its own record has a doubt; its sort is unchecked against measurements. Its energy was slow to settle, probably as electrons drifted into a level that the hole pulls down, so every functional's value may include some or all of that transfer.", "HSE06": 294.09, "PBEsol": 293.37}, {"member": "hydroxylated wurtzite ZnO(10-10), with 3.0 terminal OH, 3.0 bridging OH and 3.0 H₂O per nm²", "note": "1s of C in C5HF6O2, bonded to O and 2 C; its own record has a doubt; its sort is unchecked against measurements. Its energy was slow to settle, probably as electrons drifted into a level that the hole pulls down, so every functional's value may include some or all of that transfer. Its values, but for PBEsol's, are from a second start, which stops sooner, with less transfer of electrons, and where a transfer is real the first may be the better.", "r²SCAN": 292.2, "HSE06": 292.53, "PBEsol": 291.98}]}, {"quantity": "shift from free Hhfac's C bonded to O and 2 C, in eV", "methods_and_checks": ["Plane-wave PAW DFT in VASP 6.6.1, as the difference of total energies with and without a core hole, corrected on a surface for the hole's periodic images. Each functional takes the same structure, which r²SCAN+rVV10 in our DFT code relaxed, mostly from a learned potential's proposal. Each element's binding energies are tied to one measured line, so the functionals' agreement on their size shows little, and it's their changes between members that test them. The runs have a frozen core, and on our test molecules r²SCAN's 2p shifts of Al, Si, P and S were on average 6 to 7% larger than all-electron PySCF's, by up to 0.6 eV, and some metals' were off by as large a share or more. A small shift whose initial- and final-state parts nearly cancel can be off by a larger one. A member with unlike atoms of an element gives the sort that its note names. Unless the quantity names an element, that atom can be of another element from one member to the next, as the one that binds comes first. Outside metals each face has its own zero, its vacuum level, so a change of binding energy between faces includes that of their potentials, and spectra wouldn't show it as it stands. Members can differ in their site and coverage, and their own records have the known errors."], "members": [{"member": "bare wurtzite ZnO(10-10)", "note": "1s of C in C5HF6O2, bonded to O and 2 C; counted from free Hhfac's C bonded to O and 2 C (the mean of 2 such atoms, at 294.40 eV in r²SCAN, which lie from 294.33 to 294.47); its own record has a doubt; its sort is unchecked against measurements. Its energy was slow to settle, probably as electrons drifted into a level that the hole pulls down, so every functional's value may include some or all of that transfer. Its values, but for PBEsol's, are from a second start, which stops sooner, with less transfer of electrons, and where a transfer is real the first may be the better.", "r²SCAN": -1.94, "HSE06": -1.82, "PBEsol": -2.02}, {"member": "fluorinated wurtzite ZnO(10-10), with 11.9 F per nm²", "note": "1s of C in C5HF6O2, bonded to O and 2 C; counted from free Hhfac's C bonded to O and 2 C (the mean of 2 such atoms, at 294.40 eV in r²SCAN, which lie from 294.33 to 294.47); its own record has a doubt; its sort is unchecked against measurements. Its energy was slow to settle, probably as electrons drifted into a level that the hole pulls down, so every functional's value may include some or all of that transfer.", "HSE06": -0.52, "PBEsol": -0.94}, {"member": "hydroxylated wurtzite ZnO(10-10), with 3.0 terminal OH, 3.0 bridging OH and 3.0 H₂O per nm²", "note": "1s of C in C5HF6O2, bonded to O and 2 C; counted from free Hhfac's C bonded to O and 2 C (the mean of 2 such atoms, at 294.40 eV in r²SCAN, which lie from 294.33 to 294.47); its own record has a doubt; its sort is unchecked against measurements. Its energy was slow to settle, probably as electrons drifted into a level that the hole pulls down, so every functional's value may include some or all of that transfer. Its values, but for PBEsol's, are from a second start, which stops sooner, with less transfer of electrons, and where a transfer is real the first may be the better.", "r²SCAN": -2.2, "HSE06": -2.08, "PBEsol": -2.33}]}, {"quantity": "shift from free Hhfac's C bonded to 3 F and C, in eV", "methods_and_checks": ["Plane-wave PAW DFT in VASP 6.6.1, as the difference of total energies with and without a core hole, corrected on a surface for the hole's periodic images. Each functional takes the same structure, which r²SCAN+rVV10 in our DFT code relaxed, mostly from a learned potential's proposal. Each element's binding energies are tied to one measured line, so the functionals' agreement on their size shows little, and it's their changes between members that test them. The runs have a frozen core, and on our test molecules r²SCAN's 2p shifts of Al, Si, P and S were on average 6 to 7% larger than all-electron PySCF's, by up to 0.6 eV, and some metals' were off by as large a share or more. A small shift whose initial- and final-state parts nearly cancel can be off by a larger one. A member with unlike atoms of an element gives the sort that its note names. Unless the quantity names an element, that atom can be of another element from one member to the next, as the one that binds comes first. Outside metals each face has its own zero, its vacuum level, so a change of binding energy between faces includes that of their potentials, and spectra wouldn't show it as it stands. Members can differ in their site and coverage, and their own records have the known errors."], "members": [{"member": "bare wurtzite ZnO(10-10)", "note": "1s of C in C5HF6O2, bonded to 3 F and C; counted from free Hhfac's C bonded to 3 F and C (the mean of 2 such atoms, at 298.93 eV in r²SCAN, which lie from 298.76 to 299.11); its sort is unchecked against measurements", "r²SCAN": -1.51, "HSE06": -1.44, "PBEsol": -1.57}, {"member": "fluorinated wurtzite ZnO(10-10), with 11.9 F per nm²", "note": "1s of C in C5HF6O2, bonded to 3 F and C; counted from free Hhfac's C bonded to 3 F and C (the mean of 2 such atoms, at 298.93 eV in r²SCAN, which lie from 298.76 to 299.11); its sort is unchecked against measurements", "r²SCAN": -0.59, "HSE06": -0.45, "PBEsol": -0.75}, {"member": "hydroxylated wurtzite ZnO(10-10), with 3.0 terminal OH, 3.0 bridging OH and 3.0 H₂O per nm²", "note": "1s of C in C5HF6O2, bonded to 3 F and C; counted from free Hhfac's C bonded to 3 F and C (the mean of 2 such atoms, at 298.93 eV in r²SCAN, which lie from 298.76 to 299.11); its sort is unchecked against measurements", "r²SCAN": -1.64, "HSE06": -1.54, "PBEsol": -1.73}], "agreement": {"margin": 0.1, "all methods": {"on_each_member's_sign": {"agree": 3, "disagree": 0}, "on_each_pair's_order": {"agree": 2, "disagree": 0, "too_close_to_tell": 1}}, "HSE06 against r²SCAN": {"on_each_member's_sign": {"agree": 3, "disagree": 0}, "on_each_pair's_order": {"agree": 2, "disagree": 0, "too_close_to_tell": 1}, "mean_difference": 0.103, "mean_absolute_difference_as_percent_of_the_mean_size": 8.3, "mean_absolute_difference_in_changes_between_members_as_percent_of_their_mean_size": 6.7}, "PBEsol against r²SCAN": {"on_each_member's_sign": {"agree": 3, "disagree": 0}, "on_each_pair's_order": {"agree": 3, "disagree": 0}, "mean_difference": -0.103, "mean_absolute_difference_as_percent_of_the_mean_size": 8.3, "mean_absolute_difference_in_changes_between_members_as_percent_of_their_mean_size": 9.5}}}, {"quantity": "shift from free Hhfac's C bonded to H and 2 C, in eV", "methods_and_checks": ["Plane-wave PAW DFT in VASP 6.6.1, as the difference of total energies with and without a core hole, corrected on a surface for the hole's periodic images. Each functional takes the same structure, which r²SCAN+rVV10 in our DFT code relaxed, mostly from a learned potential's proposal. Each element's binding energies are tied to one measured line, so the functionals' agreement on their size shows little, and it's their changes between members that test them. The runs have a frozen core, and on our test molecules r²SCAN's 2p shifts of Al, Si, P and S were on average 6 to 7% larger than all-electron PySCF's, by up to 0.6 eV, and some metals' were off by as large a share or more. A small shift whose initial- and final-state parts nearly cancel can be off by a larger one. A member with unlike atoms of an element gives the sort that its note names. Unless the quantity names an element, that atom can be of another element from one member to the next, as the one that binds comes first. Outside metals each face has its own zero, its vacuum level, so a change of binding energy between faces includes that of their potentials, and spectra wouldn't show it as it stands. Members can differ in their site and coverage, and their own records have the known errors."], "members": [{"member": "bare wurtzite ZnO(10-10)", "note": "1s of C in C5HF6O2, bonded to H and 2 C; counted from free Hhfac's C bonded to H and 2 C; its sort is unchecked against measurements", "r²SCAN": -1.88, "HSE06": -1.86, "PBEsol": -1.94}, {"member": "fluorinated wurtzite ZnO(10-10), with 11.9 F per nm²", "note": "1s of C in C5HF6O2, bonded to H and 2 C; counted from free Hhfac's C bonded to H and 2 C; its sort is unchecked against measurements", "r²SCAN": -0.69, "HSE06": -0.56, "PBEsol": -0.84}, {"member": "hydroxylated wurtzite ZnO(10-10), with 3.0 terminal OH, 3.0 bridging OH and 3.0 H₂O per nm²", "note": "1s of C in C5HF6O2, bonded to H and 2 C; counted from free Hhfac's C bonded to H and 2 C; its sort is unchecked against measurements", "r²SCAN": -2.2, "HSE06": -2.17, "PBEsol": -2.29}], "agreement": {"margin": 0.1, "all methods": {"on_each_member's_sign": {"agree": 3, "disagree": 0}, "on_each_pair's_order": {"agree": 3, "disagree": 0}}, "HSE06 against r²SCAN": {"on_each_member's_sign": {"agree": 3, "disagree": 0}, "on_each_pair's_order": {"agree": 3, "disagree": 0}, "mean_difference": 0.06, "mean_absolute_difference_as_percent_of_the_mean_size": 3.8, "mean_absolute_difference_in_changes_between_members_as_percent_of_their_mean_size": 7.3}, "PBEsol against r²SCAN": {"on_each_member's_sign": {"agree": 3, "disagree": 0}, "on_each_pair's_order": {"agree": 3, "disagree": 0}, "mean_difference": -0.1, "mean_absolute_difference_as_percent_of_the_mean_size": 6.3, "mean_absolute_difference_in_changes_between_members_as_percent_of_their_mean_size": 6.0}}}, {"quantity": "shift from the substrate's own line, of a surface atom that the species has changed, in eV", "methods_and_checks": ["Plane-wave PAW DFT in VASP 6.6.1, as the difference of total energies with and without a core hole, corrected on a surface for the hole's periodic images. Each functional takes the same structure, which r²SCAN+rVV10 in our DFT code relaxed, mostly from a learned potential's proposal. Each element's binding energies are tied to one measured line, so the functionals' agreement on their size shows little, and it's their changes between members that test them. The runs have a frozen core, and on our test molecules r²SCAN's 2p shifts of Al, Si, P and S were on average 6 to 7% larger than all-electron PySCF's, by up to 0.6 eV, and some metals' were off by as large a share or more. A small shift whose initial- and final-state parts nearly cancel can be off by a larger one. A member with unlike atoms of an element gives the sort that its note names. Unless the quantity names an element, that atom can be of another element from one member to the next, as the one that binds comes first. Outside metals each face has its own zero, its vacuum level, so a change of binding energy between faces includes that of their potentials, and spectra wouldn't show it as it stands. Members can differ in their site and coverage, and their own records have the known errors."], "members": [{"member": "bare wurtzite ZnO(10-10)", "note": "2p3/2 of surface Zn bonded to 3 O, and to O of the species; its sort is unchecked against measurements", "r²SCAN": 0.22, "HSE06": 0.24, "PBEsol": 0.21}, {"member": "fluorinated wurtzite ZnO(10-10), with 11.9 F per nm²", "note": "2p3/2 of surface Zn bonded to 3 F and O, and to O of the species; its sort is unchecked against measurements", "r²SCAN": 0.42, "HSE06": 0.42, "PBEsol": 0.33}, {"member": "hydroxylated wurtzite ZnO(10-10), with 3.0 terminal OH, 3.0 bridging OH and 3.0 H₂O per nm²", "note": "2p3/2 of surface Zn bonded to 4 O, and to O of the species; its sort is unchecked against measurements", "r²SCAN": 0.35, "HSE06": 0.36, "PBEsol": 0.27}], "agreement": {"margin": 0.1, "all methods": {"on_each_member's_sign": {"agree": 3, "disagree": 0}, "on_each_pair's_order": {"agree": 1, "disagree": 0, "too_close_to_tell": 2}}, "HSE06 against r²SCAN": {"on_each_member's_sign": {"agree": 3, "disagree": 0}, "on_each_pair's_order": {"agree": 2, "disagree": 0, "too_close_to_tell": 1}, "mean_difference": 0.01, "mean_absolute_difference_as_percent_of_the_mean_size": 3.0, "mean_absolute_difference_in_changes_between_members_as_percent_of_their_mean_size": 10.0}, "PBEsol against r²SCAN": {"on_each_member's_sign": {"agree": 3, "disagree": 0}, "on_each_pair's_order": {"agree": 1, "disagree": 0, "too_close_to_tell": 2}, "mean_difference": -0.06, "mean_absolute_difference_as_percent_of_the_mean_size": 18.2, "mean_absolute_difference_in_changes_between_members_as_percent_of_their_mean_size": 40.0}}}]}